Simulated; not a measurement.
{"formula": "LaIn3", "space_group": "P6_3/mmc", "property": "plasma frequency and Fermi velocity", "method": {"name": "r²SCAN", "program": "The DFT code and BoltzTraP2 26.3.1", "known_error": "In our tests on 28 metals, its plasma frequencies missed the measured ones by 13% in the median and were mostly too high, most of all in the magnets Fe and FeSn, at 1.7 and 2.6 times the measured."}, "notes": ["BoltzTraP2 interpolated the bands from 4878 irreducible k-points. The sums over the Fermi surface are at 300 K, without spin–orbit coupling. The plasma frequency is Drude's, unscreened. All electrons are taken to have one mean free path λ, which isn't calculated. Correlations that make electrons heavier are left out."], "values": {"plasma_frequency_eV": 3.96, "rms_fermi_velocity_1e5_m_per_s": 6.9, "resistivity_times_mean_free_path_1e-16_ohm_m2": 23.0, "lowest_plasma_frequency_eV": 3.71, "highest_plasma_frequency_eV": 4.42, "resistivity_times_mean_free_path_along_best_axis_1e-16_ohm_m2": 18.7, "resistivity_times_mean_free_path_along_worst_axis_1e-16_ohm_m2": 26.0}, "structure": {"cell": {"a": 6.848, "c": 10.628}, "sites": [["La", "2a", 0, 0, 0], ["La", "2c", "1/3", "2/3", 0.25], ["In", "6g", 0.5, 0, 0], ["In", "6h", 0.8192, 0.6384, 0.25]], "relaxed_in": "r²SCAN", "starting_structure": "a calculated one from the Alexandria database"}, "ground_state": {"method": "r²SCAN", "program": "dft", "energy_above_hull_meV_per_atom": 0, "magnetic_order": "none"}, "notes_on_the_results": {"notes": ["The plasma frequency is 3.71 eV in the ab plane and 4.42 along c, with a root mean square of 3.96. On their own k-mesh, these sums have 0.34 states per eV and atom at the Fermi level.", "The resistivity times λ is 26.0 × 10⁻¹⁶ Ω m² in the ab plane and 18.7 along c, with a harmonic mean of 23.0."]}, "run_times": {"this_property": ["r²SCAN single point with band energies, 16 runs (16 atoms, 144 k-points): from 10 s (bands at 56 k-points) to 4.6 min (bands at 1,626 k-points) on 16 vCPUs, summing to 22 min.", "BoltzTraP2, band interpolation and Boltzmann transport, 6 runs (16 atoms, 7 bands): from 4 s (24 irreducible k-points) to 37 s (1,820 irreducible k-points) on 4 vCPUs (AMD EPYC), summing to 77 s.", "BoltzTraP2, band interpolation and Boltzmann transport (16 atoms, 7 bands, 4,878 irreducible k-points): 3.0 min on 32 vCPUs (AMD EPYC).", "Together these used 7.5 vCPU-hours."]}}